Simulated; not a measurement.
{"formula": "AlPO4", "space_group": "P6_3mc", "property": "band gap under pressure", "method": {"name": "r²SCAN, from cells of slightly less and more volume with the shape and atoms relaxed, at 0 K", "program": "dft", "known_error": "In our tests of r²SCAN on nine mostly stiff crystals without moments, the gap's dE/d ln V was on average 1.0 eV from the measured one and its dE/dP 7 meV per GPa, though a soft crystal's error per GPa can be many times that."}, "notes": ["The remaining notes are on the crystal's structure and ground state.", "The gap in r²SCAN is typically 20 to 30% too narrow, by our tests."], "caution": "Some of these results are doubtful; see the notes after them.", "values": {"gap_slope_with_pressure_meV_per_GPa": null, "gap_slope_with_log_volume_eV": null, "least_direct_gap_slope_with_log_volume_eV": null, "hydrostatic_bulk_modulus_GPa": 130}, "measured": ["Measured on AlPO4 (berlinite, P3121): bulk modulus 29.3 GPa (single crystal, 298 K, adiabatic).", "Measured on AlPO4 (α-quartz type, P3121): bulk modulus 29.3 GPa (298 K, adiabatic, Hill average from single-crystal constants, ultrasonic pulse)."], "structure": {"cell": {"a": 5.299, "c": 8.641}, "sites": [["Al", "2b", "1/3", "2/3", 0], ["P", "2b", "1/3", "2/3", 0.3753], ["O", "2b", "1/3", "2/3", 0.1996], ["O", "6c", 0.4893, 0.5107, 0.4339]], "relaxed_in": "r²SCAN", "starting_structure": "a calculated one from the Materials Project"}, "ground_state": {"method": "r²SCAN", "program": "dft", "energy_above_hull_meV_per_atom": 25, "band_gap_eV": 6.05, "magnetic_order": "none"}, "notes_on_the_results": {"notes": ["With 2% less and more volume (steps of 0.02 in ln V), and the shape and atoms relaxed, the pressure changes by +2.70 and −2.48 GPa, which is a bulk modulus of 130 GPa. Each 1% of volume changes a by 0.33% and c by 0.34%.", "The r²SCAN gap changes by +50 meV when squeezed and by −61 meV when stretched. Those make no single slope. The squeezed side alone gives a dE/d ln V of −2.50 eV and the stretched side −3.05, and neither counts as a result.", "The least direct gap changes by +50 meV when squeezed and by −61 meV when stretched. Those make no single slope. The squeezed side alone gives a dE/d ln V of −2.50 eV and the stretched side −3.05, and neither counts as a result.", "Its elastic constants didn't settle whether the structure is mechanically stable, and these results are for it with its symmetry kept.", "The remaining notes are on the crystal's structure and ground state.", "The crystal lies 25 meV per atom above another structure of this formula, a measured one (COD 9010367) in space group P3_121."]}, "run_times": {"this_property": ["r²SCAN relaxation in a fixed cell, 5 runs (12 atoms, 245 k-points): from 7 s (2 steps) to 12 s (3 steps) on 16 vCPUs (AMD EPYC), summing to 47 s.", "r²SCAN single point with band energies, 3 runs (12 atoms, 75 k-points, bands at 21 k-points): 11 s each on 4 vCPUs (AMD EPYC), summing to 33 s.", "Together these used 15 vCPU-minutes."]}}